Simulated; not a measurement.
{"formula": "CsGdMnSe3", "space_group": "Cmcm", "property": "magnetic ordering temperature, exchange couplings and magnons", "method": {"name": "r²SCAN linear response, with a classical Monte Carlo", "program": "The DFT code and UppASD 6.0.2", "known_error": "On insulators it came within a fifth of the measured ordering temperature for 10 of 16 in our first test, but within a quarter for only 3 of 11 in a second, where it gave 0.5 to 5 times the measured one."}, "notes": ["These values belong to the calculated collinear order, which may well not be the real one, and another order would have others.", "The spins are turned slightly, with all the electrons free to relax, and the energy is mapped on E = −Σ J e·e over pairs of unit vectors, so a positive J favours parallel spins.", "The response is on a k-mesh of 36 points, with 252 empty bands and a smearing of 0.05 eV.", "The model leaves out anisotropy, which can hold a collinear order against a small gain.", "The Curie–Weiss temperature is much rougher than an ordering temperature, and can have the wrong sign where couplings compete.", "A coupling's neighbours are the number of such pairs that an atom of its first site has, on average.", "For Cr, Mn, Fe and Ni, r²SCAN's couplings are about 1.1 to 1.7 times too strong (judging by Alaei et al., arXiv:2504.15764). Classical spins order too low, which partly hides that in the temperature.", "The remaining notes are on the crystal's structure and ground state.", "Without a U, the gap in r²SCAN+rVV10 of a compound with moments on an open d shell can be several times too narrow.", "r²SCAN+rVV10 can choose the wrong magnetic order, or give one to a crystal that really has none."], "caution": "Some of these results are doubtful; see the notes after them.", "structure": {"cell": {"a": 4.205, "b": 15.741, "c": 11.109}, "sites": [["Cs", "4c", 0, 0.2605, 0.25], ["Gd", "4a", 0, 0, 0], ["Mn", "4c", 0, 0.5404, 0.25], ["Se", "4c", 0, 0.9473, 0.25], ["Se", "8f", 0, 0.3797, 0.5571]], "relaxed_in": "r²SCAN+rVV10", "starting_structure": "a measured one from the Crystallography Open Database"}, "values": {"neel_temperature_K": null, "mean_field_temperature_K": null, "curie_weiss_temperature_K": -151, "model_keeps_the_order": false, "magnon_bandwidth_meV": null, "mean_spins_with_what_they_induce_μB": {"Gd": 6.98, "Mn": 4.86}, "chief_couplings": [{"pair": "Gd–Mn", "distance_Å": 3.54, "neighbours": 4, "spins": "half opposed", "J_meV": -4.5}, {"pair": "Gd–Gd", "distance_Å": 4.21, "neighbours": 2, "spins": "opposed", "J_meV": -0.5}, {"pair": "Gd–Gd", "distance_Å": 5.55, "neighbours": 2, "spins": "opposed", "J_meV": -0.45}, {"pair": "Mn–Mn", "distance_Å": 4.21, "neighbours": 2, "spins": "opposed", "J_meV": -18.3}, {"pair": "Mn–Mn", "distance_Å": 5.7, "neighbours": 2, "spins": "parallel", "J_meV": -3.8}, {"pair": "Mn–Mn", "distance_Å": 7.08, "neighbours": 4, "spins": "opposed", "J_meV": -5.2}, {"pair": "Mn–Mn", "distance_Å": 8.88, "neighbours": 4, "spins": "half opposed", "J_meV": -0.14}]}, "ground_state": {"method": "r²SCAN+rVV10", "program": "dft", "energy_above_hull_meV_per_atom": 0, "magnetic_order": "antiferromagnetic"}, "notes_on_the_results": {"notes": ["In this calculation it is an insulator.", "All of one atom's couplings add up to: Gd +2.75, Mn +50.8 meV. In such a sum each counts as positive where it favours this order. The model fades them out between 7 and 14 Å, and each sum is of the faded ones, though the chief couplings are given whole. In the model, parallel spins lie 39 meV per spin above this order, with the structure held.", "Cooled in UppASD, the model ends in a spiral or canted state, 0.18 meV per spin below this order. That gain is 1.4% of the cooled state's energy. In that state the Gd–Mn pairs at 3.54 Å that are parallel in this order have a mean cosine of −0.15, and the Gd–Mn pairs at 3.54 Å that are opposed in this order have a mean cosine of −0.15.", "In a classical Monte Carlo (UppASD) the cooled state orders at 69 K, against 193 K in mean field. Since that state isn't the collinear order that was calculated, neither of its temperatures is given as a value. Couplings from small turns may not hold so far from the calculated order, so they suggest only that turning some spins would lower it. In one direction its order has next to no stiffness, since its layers or chains are hardly coupled or since couplings cancel, and a lone layer or chain of such spins never quite orders. So the Monte Carlo's figure is only an estimate: the temperature at which the order spreads across the finite sample that was simulated, or across one of its layers. Whether and where the real crystal orders would depend on its anisotropy and on quantum fluctuations, which are left out.", "With the same couplings, quantum spins that all had one S would have mean-field and Curie–Weiss temperatures (S + 1)/S times as large as these classical ones. But the model's moments differ in size, and if the real spins do too, no such factor holds.", "The remaining notes are on the crystal's structure and ground state.", "In its magnetic order, a distortion shifts atoms by up to 0.01 Å, which is averaged out in the structure that is given."]}, "run_times": {"this_property": ["r²SCAN single point (24 atoms, 24 k-points, spin-polarised, light settings): 23 s on 16 vCPUs (AMD EPYC).", "r²SCAN single point with exchange couplings (24 atoms, 36 k-points, spin-polarised): 8.6 min on 32 vCPUs (AMD EPYC).", "UppASD, classical Heisenberg Monte Carlo temperature scan with the model's ground state and spin waves (8 spins and 512 couplings per cell, supercells of some thousands of spins): 1.7 min on 16 vCPUs (Intel Xeon).", "Together these used 5.1 vCPU-hours."]}}